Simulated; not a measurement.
{"formula": "Sc6Ga2ON", "space_group": "Fm-3m", "property": "optical response and colour of a metal", "method": {"name": "r²SCAN", "program": "dft", "known_error": "In our tests on 21 metals, its reflectance near 633 nm missed the measured one by 4 percentage points in the median, but by 19 to 28 in copper, TiN and AuAl₂, and in an earlier test by 38 in VN."}, "notes": ["The spectrum is that of independent particles, without local fields or spin–orbit coupling. The free electrons' damping isn't calculated, but taken as 0.1 eV. The transitions between bands are smeared by 0.1 eV, and their lifetimes, which would smooth peaks and dips, are left out.", "A reflectance is a flat surface's at normal incidence, and the colour is that of its mirror reflection in daylight. They and ε are means over polarisations. The film is free-standing and has that mean ε, and the sunlight is AM1.5G. The sphere is far smaller than the wavelength, and a value for a range is a mean over photon energy. The dip is the lowest clear local minimum from 390 to 750 nm, and its place is only rough.", "The lowest plasmon is taken as the first energy at which ε₁ rises through zero with an ε₂ under 2, or under 5 if that zero is sharp. The strongest peak of energy loss can lie far higher."], "structure": {"cell": {"a": 8.706}, "sites": [["Sc", "24e", 0.2521, 0, 0], ["Ga", "8c", 0.25, 0.25, 0.25], ["O", "4a", 0, 0, 0], ["N", "4b", 0.5, 0.5, 0.5]], "relaxed_in": "r²SCAN", "starting_structure": "a calculated one from the Alexandria database"}, "values": {"unscreened_plasma_energy_of_free_electrons_eV": 3.27, "lowest_plasmon_eV": 0.7, "interband_onset_eV": null, "width_of_clear_window_above_plasmon_eV": 0.0, "reflectance_percent": {"450 nm": 53, "550 nm": 47, "633 nm": 58, "650 nm": 59}, "permittivity_at_633_nm": {"ε1": -2.2, "ε2": 23}, "dip_in_reflectance": {"wavelength_nm": 570, "reflectance_percent": 46}, "interband_ε2": {"0.5 eV": 3.3, "0.75 eV": 1.7, "1 eV": 9.2, "1.25 eV": 13, "1.5 eV": 15, "2 eV": 19, "3 eV": 12, "5 eV": 10}, "plasmonic_quality_−ε1/ε2_at_633_nm": 0.1, "colour_CIELAB": {"L*": 76, "a*": 3, "b*": -4, "C*": 5}, "sunlight_absorbed_by_an_opaque_piece_percent": 51, "daylight_through_a_10_nm_film_percent": 24, "absorption_of_a_small_sphere_in_water_um2_per_um3": {"400 to 700 nm": 15, "700 to 1350 nm": 3.1}, "mean_interband_ε2_from_800_to_2500_nm": 8.5}, "ground_state": {"method": "r²SCAN", "program": "dft", "energy_above_hull_meV_per_atom": 0, "magnetic_order": "none"}, "notes_on_the_results": {"notes": ["With the transitions between bands, the lowest plasmon lies at 0.70 eV, where the mean ε₁ rises through zero and ε₂, with the free electrons' part, is 4.3. With such a loss a zero counts only if its width is under a fifth of its energy, and this one's width is 0.09 eV, which depends on the assumed damping.", "Up to 8 eV, the mean ε₂ of the transitions between bands has local peaks of 34 at 1.8 eV, 24 at 2.4 eV, 10 at 4.2 eV and 10 at 5.1 eV. It is already over 1 at 0.3 eV, the lowest energy that is looked at, so no onset is given. It is over 1 at the plasmon, so no clear window, in which it would stay under 1, opens there.", "Between 0.5 and 5 eV, a small sphere of it in water absorbs with its most prominent peak at 4.60 eV, where its cross-section for each volume is 64 μm² per μm³ and ε is −0.70 + 6.5i. The sphere's plasmon needs ε₁ near −3.5 and a small ε₂."]}, "run_times": {"this_property": ["r²SCAN single point with independent-particle optics (10 atoms, 7×7×7 k-mesh, 80 empty bands): 15 min on 4 vCPUs (AMD EPYC)."]}}